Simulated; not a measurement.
{"formula": "SrCaAg2Br6", "space_group": "R3", "property": "refractive index and optical absorption", "method": {"name": "r²SCAN+rVV10 by independent particles, moved to HSE06's gap, without excitons, local fields, phonons or spin–orbit coupling", "program": "dft", "known_error": "In our tests on 54 crystals with direct gaps over 1.2 eV, it missed the refractive index measured below the gap by 3% on average, while Abbe numbers were about a quarter too high, and absorption near the edge was often only half the measured."}, "notes": ["The onsets share the error of HSE06's gap. In our tests on 80 compounds of Cu or Ag, HSE06 missed the measured gap by 0.35 eV on average, and was usually too narrow.", "The remaining notes are on the crystal's structure and ground state.", "r²SCAN+rVV10 puts Cu's and Ag's filled d levels too high, so such a compound's gap is typically 1 to 2 eV too narrow, and can close."], "caution": "The crystal's structure or ground state is in some doubt; see the notes after the results.", "values": {"refractive_index_at_long_wavelengths": 1.89, "electronic_permittivity": 3.57, "refractive_index_at_589_nm": 1.94, "refractive_index_at_589_nm_by_polarisation": {"across c": 1.93, "along c": 1.94}, "birefringence_at_long_wavelengths": 0.003, "birefringence_at_589_nm": 0.005, "abbe_number": 28, "onset_of_direct_absorption_at_1_per_μm_eV": 4.7, "onset_above_band_gap_eV": 1.27, "onset_of_direct_absorption_at_10_per_μm_eV": 5.06, "direct_absorption_at_589_nm_per_μm": 0, "efficiency_of_an_ideal_solar_cell_0.5_μm_thick_by_direct_absorption_percent": 0.0}, "structure": {"cell": {"a": 7.231, "c": 20.067}, "sites": [["Ag", "3a", 0, 0, 0], ["Ag", "3a", 0, 0, 0.5054], ["Sr", "3a", 0, 0, 0.6913], ["Ca", "3a", 0, 0, 0.1875], ["Br", "9b", -0.0143, 0.6611, 0.926], ["Br", "9b", 0.0112, 0.3722, 0.762]], "relaxed_in": "r²SCAN+rVV10", "starting_structure": "a calculated one from the Alexandria database"}, "ground_state": {"method": "r²SCAN+rVV10", "program": "dft", "energy_above_hull_meV_per_atom": 37, "magnetic_order": "none"}, "notes_on_the_results": {"notes": ["Every transition is moved up by 0.81 eV, which makes the least direct gap 3.43 eV, as in HSE06. That is also its band gap.", "The transition across r²SCAN+rVV10's least direct gap, at Γ, is forbidden or nearly so: its Kane energy 2|p|²/m is under 0.01 eV. The first transition at that point whose mean Kane energy is 1 eV or more lies 1.42 eV higher.", "Direct absorption that is under 1 per μm, but can still matter in a thick piece, begins at the least direct gap of 3.43 eV.", "The polarisations' onsets lie close together: their spread, from where one reaches 1 per μm to where all do, is 0.02 eV.", "Up to 10 eV, the mean ε₂, smoothed by 0.1 eV, has a peak of 4.8 at 8.0 eV.", "The remaining notes are on the crystal's structure and ground state.", "The crystal's relaxation moved far from the starting structure."]}, "run_times": {"this_property": ["HSE06 single point with band energies (10 atoms, 50 k-points, bands at 2 k-points): 18 s on 16 vCPUs (AMD EPYC).", "r²SCAN+rVV10 single point with independent-particle optics (10 atoms, 4×4×4 k-mesh, 114 bands, k·p interpolation between the k-points): 2.7 min on 4 vCPUs (Intel Xeon).", "r²SCAN+rVV10 single point with independent-particle optics (10 atoms, 4×4×4 k-mesh, 1 k-point for the optics, 33 empty bands): 74 s on 4 vCPUs (Intel Xeon).", "Together these used 21 vCPU-minutes."]}}